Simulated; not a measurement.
{"formula": "KNi2S3", "space_group": "R-3m", "property": "band gap", "method": {"name": "HSE06, without phonons or spin–orbit coupling, but for the values that name the coupling", "program": "dft", "known_error": "In our tests on eight compounds of Cr, Fe, Co or Ni without moments, HSE06's gap was always wider than the measured one, by 0.5 to 2.3 eV, about as much as it lay above plain r²SCAN's."}, "notes": ["HSE06's band edges were sought on its k-mesh, at points where the ground state's bands lie at or near their edges, and where its own levels pointed to a narrower gap. So a place that symmetry doesn't fix is usually taken from those bands, and is only rough.", "Coordinates of k are in the reciprocal axes of the conventional cell."], "structure": {"cell": {"a": 6.598, "c": 19.33}, "sites": [["K", "6c", 0, 0, 0.1936], ["Ni", "3a", 0, 0, 0], ["Ni", "9e", 0.5, 0, 0], ["S", "18h", 0.1623, 0.8377, 0.6082]], "relaxed_in": "r²SCAN", "starting_structure": "a calculated one from the Alexandria database"}, "values": {"band_gap_eV": 1.45, "gap_type": "indirect", "valence_top_at": "near k = (0.25, 0.25, 0)", "conduction_bottom_at": "zone-boundary point k = (0, 0.5, 1)", "least_direct_gap_eV": 1.5, "least_direct_gap_at": "zone-boundary point k = (0, 0.5, 1)", "band_gap_with_spin_orbit_eV": 1.42}, "ground_state": {"method": "r²SCAN", "program": "dft", "energy_above_hull_meV_per_atom": 13, "band_gap_eV": 0.75, "magnetic_order": "none"}, "notes_on_the_results": {"notes": ["The gap with spin–orbit coupling is HSE06's, less the 0.03 eV that the coupling takes from the gap in r²SCAN on this structure."]}, "run_times": {"this_property": ["HSE06 single point (12 atoms, 4×4×4 k-mesh): 13 s on 16 vCPUs (Intel Xeon).", "r²SCAN+SOC single point with band energies (12 atoms, 4×4×4 k-mesh, with a search for the band edges over many further k-points): 6 s on 16 vCPUs (AMD EPYC).", "Together these used 5.1 vCPU-minutes.", "Of these, the runs added for a study of the band edges with spin–orbit coupling (methods run: r²SCAN+SOC) used 96 vCPU-seconds.", "A calculation may also rest on runs that weren't added for it."]}}